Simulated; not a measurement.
{"material": "amorphous SiO₂/largely crystalline HfO₂ with an oxide layer of 75% Sr and 25% Lu", "family": "dipole layers between amorphous silica and largely crystalline hafnia", "design": {"dopant": "Sr", "codopant": "Lu", "share": 25}, "added_cations_1e14_per_cm2": {"Lu": 1.81, "Sr": 5.44}, "method": "Learned potentials made this structure. NEP89 quenched the two films, and PET-MAD relaxed them, and then, with every mass set to 25 u, melted the middle of the stack at 5000 K, held it at 3200 K for 4.5 ps, cooled it to 1400 K in 9 ps and then to 100 K, and relaxed it. r²SCAN at 500 eV (PAW, Γ point, dipole correction) then relaxed it for up to 12 steps, towards 0.12 eV/Å. Atoms tagged 0 stayed where the potentials put them, and those tagged 2 moved as one body. The undoped stacks' and crystalline oxides' values were calculated beforehand in the DFT code, with the same PAW files. A threshold shift is the vacuum step of a blank, which is the same stack with a layer of HfO₂, less this stack's.", "check_against_measurements": "This method missed its check: for six elements, differences between mean shifts were 0.32 V off, where 0.25 was allowed and predicting no change gives 0.44. That supports a large change's direction, and not its size. The other quantities are unchecked. No measured shift was compared for Lu. Measured with Sr alone, in other stacks: the most negative of five caps of unknown dose (Kirsch et al., Applied Physics Letters, 2008), whose shifts were 0.25 to 0.6 V in size (Sivasubramani et al., VLSI Symposium 2007).", "limits": "There is no silicon channel, gate metal or fixed charge, and the layer was put at the interface by hand. The potentials have no explicit long-range electrostatics. PET-MAD's energies favour large dipoles more than r²SCAN's do, so it probably exaggerates differences between layers. The slab's free faces can set its gap. The melt's height is fixed by an assumed volume for each oxide, which the added thickness mostly repeats.", "note": "This is one small glass. Its step scatters from glass to glass by 0.6 to 1.2 V, depending on the layer, so only the mean of many is a prediction. A state's shares are as the DFT code divides it among the atoms, and another division would give other shares.", "zero_of_the_shifts": "The blank only adds HfO₂ to HfO₂, which should shift nothing, yet its vacuum step lies 0.26 ± 0.05 V from that of the stack with no layer, for an unknown cause. So the zero of these shifts is unsure by about that much, and those from the blank were mostly more negative than the measured ones.", "threshold_shift_of_all_cells_V": {"mean": -1.041, "standard_error": 0.085, "cells": 128, "mean_from_the_stack_with_no_layer": -0.776}, "r2SCAN": {"vacuum_step_hafnia_less_silica_eV": 0.065, "slab_gap_eV": 3.741, "highest_filled_state_shares": {"O": 0.94, "Si": 0.01, "Hf": 0.05, "Sr": 0.0, "Lu": 0.0}, "lowest_empty_state_shares": {"O": 0.63, "Si": 0.11, "Hf": 0.03, "Sr": 0.21, "Lu": 0.02}, "threshold_shift_V": -0.839, "largest_force_left_eV_per_angstrom": 0.092, "dopants": {"Lu": {"effective_coordination_number": 4.83, "oxygen_bond_angstrom": 2.175, "share_of_its_oxygens_on_Si": 0.45, "share_of_its_oxygens_on_Hf": 0.55}, "Sr": {"effective_coordination_number": 5.15, "oxygen_bond_angstrom": 2.521, "share_of_its_oxygens_on_Si": 0.54, "share_of_its_oxygens_on_Hf": 0.58}}, "Si_O_Si_bridges": 43, "oxygens_on_one_Si": 11, "O_O_bonds": 0}, "structure_from_the_learned_potentials": {"cell_angstrom": [10.5, 10.5, 29.0], "elements": "O O O O O O Si O O O O Si O Si O O O O O O Si Si O O O Si O O Si Si O O Si O O O Si Si O O O Si O Si O Si O O O O O Si Si Si O O Si Si O Si O Si O Si O O O Si O O O Si O O O Hf O O O Hf Hf Hf O O O Hf Hf O O O O O O O O O O O Hf O O Hf O Hf O Hf O O Hf Hf O O Hf O O Hf Hf Hf O O O O O Hf Hf Hf O O O O O O Hf O O O Hf Hf O O Hf Hf O O Sr O O Sr O O Sr Lu Sr O Sr O Lu Sr O O O", "tags": "10001101011011010100010001101011110100110100101110011000110110110010001012112222121121221212222111111221211221212112211222212111121221121112221211111111111111111", "positions_angstrom": [[2.778, 4.896, 13.357], [0.661, 9.747, 8.108], [6.392, 0.08, 5.843], [7.056, 6.276, 7.733], [9.703, 2.616, 11.433], [6.464, 4.824, 9.771], [3.548, 4.322, 8.355], [0.824, 2.913, 14.179], [1.014, 5.761, 5.485], [1.625, 9.317, 10.552], [9.268, 0.255, 11.504], [2.032, 4.522, 5.784], [4.953, 3.367, 11.291], [6.701, 9.486, 9.903], [0.21, 8.219, 5.99], [8.684, 2.029, 9.342], [8.786, 9.761, 6.833], [3.817, 5.244, 9.623], [6.623, 9.384, 8.258], [3.448, 2.837, 9.002], [7.683, 5.137, 8.664], [3.495, 6.374, 12.854], [4.848, 4.446, 7.386], [6.923, 8.059, 5.908], [3.56, 4.6, 5.132], [10.427, 5.693, 9.35], [2.346, 7.413, 12.247], [0.083, 6.417, 7.897], [1.466, 10.418, 9.344], [8.781, 2.547, 7.858], [8.004, 8.629, 10.528], [4.694, 5.958, 11.805], [0.634, 9.764, 16.936], [4.674, 10.424, 15.561], [0.452, 0.403, 5.73], [0.415, 8.864, 15.586], [10.4, 6.648, 6.287], [6.131, 1.59, 6.411], [0.461, 4.141, 9.539], [10.248, 8.412, 12.11], [1.228, 3.154, 5.335], [0.547, 2.86, 10.584], [7.602, 1.926, 6.97], [0.953, 1.858, 6.296], [0.737, 6.704, 10.326], [5.069, 4.354, 5.779], [8.843, 5.682, 9.691], [5.337, 9.05, 10.57], [7.406, 2.475, 11.853], [2.431, 1.623, 6.906], [10.278, 2.245, 7.35], [1.311, 4.106, 13.125], [8.339, 1.516, 10.861], [3.51, 1.493, 8.098], [5.62, 2.829, 5.459], [5.017, 1.381, 7.564], [8.792, 9.204, 11.818], [5.917, 2.745, 12.481], [8.871, 6.285, 5.8], [5.056, 4.877, 10.636], [1.024, 1.399, 9.899], [7.275, 6.494, 6.142], [6.134, 3.92, 13.557], [1.098, 7.916, 11.308], [2.263, 4.556, 7.396], [8.531, 4.134, 7.726], [7.008, 0.537, 10.374], [10.399, 9.663, 6.663], [6.222, 5.468, 5.387], [3.064, 0.186, 8.907], [0.657, 0.825, 16.282], [7.186, 9.444, 6.722], [3.232, 2.683, 15.337], [4.114, 10.262, 23.855], [4.126, 6.641, 20.282], [9.52, 8.121, 19.69], [9.351, 2.616, 21.854], [7.61, 7.822, 23.81], [7.616, 10.265, 23.858], [5.862, 3.863, 23.438], [5.903, 2.26, 19.662], [7.613, 1.205, 22.333], [9.683, 4.294, 19.126], [7.677, 1.347, 20.23], [4.112, 2.57, 23.805], [1.44, 2.708, 16.156], [4.117, 6.45, 22.332], [9.364, 0.086, 22.044], [2.346, 6.827, 18.237], [4.111, 5.013, 23.863], [7.353, 9.52, 16.162], [2.357, 2.609, 21.853], [0.617, 5.009, 23.868], [9.358, 7.863, 21.852], [5.866, 0.087, 22.041], [7.197, 3.42, 18.603], [0.847, 4.542, 16.679], [6.005, 1.03, 17.965], [2.541, 2.497, 19.694], [9.749, 6.921, 17.961], [0.164, 5.22, 13.251], [5.866, 9.115, 23.43], [5.859, 2.613, 21.85], [3.927, 5.467, 18.596], [7.612, 5.014, 23.867], [9.294, 2.472, 19.617], [4.02, 5.381, 16.65], [0.607, 2.567, 23.808], [9.36, 3.864, 23.442], [5.798, 7.993, 19.775], [5.865, 5.334, 22.048], [4.11, 1.338, 20.236], [7.613, 6.453, 22.338], [2.159, 4.398, 19.291], [8.316, 4.515, 15.91], [2.367, 9.112, 23.43], [0.617, 6.447, 22.335], [7.86, 10.35, 17.795], [2.653, 1.938, 17.732], [2.373, 7.859, 21.846], [7.606, 2.571, 23.81], [4.12, 7.82, 23.803], [9.365, 5.337, 22.055], [2.336, 8.342, 19.642], [4.113, 1.201, 22.33], [0.638, 5.508, 18.535], [0.532, 6.666, 20.228], [7.648, 6.773, 20.245], [0.638, 1.765, 20.037], [0.622, 7.818, 23.802], [4.518, 3.619, 19.154], [2.365, 5.331, 22.045], [9.364, 9.116, 23.435], [0.609, 9.213, 20.095], [8.003, 1.605, 14.954], [0.615, 10.258, 23.861], [7.604, 2.844, 16.571], [4.385, 1.48, 16.665], [1.994, 9.394, 17.726], [2.362, 0.083, 22.042], [0.612, 1.199, 22.335], [2.363, 3.863, 23.438], [4.187, 9.104, 19.395], [5.866, 7.862, 21.846], [10.063, 0.254, 14.183], [1.635, 3.33, 11.702], [8.89, 1.672, 17.741], [4.099, 0.241, 11.31], [5.544, 6.848, 18.165], [7.534, 9.087, 19.276], [8.655, 3.823, 13.477], [4.479, 4.424, 14.925], [3.92, 8.063, 16.419], [5.377, 1.329, 13.028], [10.213, 6.543, 15.398], [9.779, 9.621, 17.9], [6.611, 0.015, 14.45], [7.669, 5.689, 18.127], [4.146, 6.836, 14.225], [8.029, 9.341, 13.234], [5.649, 2.933, 16.125]]}, "structure_after_r2SCAN": {"cell_angstrom": [10.5, 10.5, 29.0], "elements": "O O O O O O Si O O O O Si O Si O O O O O O Si Si O O O Si O O Si Si O O Si O O O Si Si O O O Si O Si O Si O O O O O Si Si Si O O Si Si O Si O Si O Si O O O Si O O O Si O O O Hf O O O Hf Hf Hf O O O Hf Hf O O O O O O O O O O O Hf O O Hf O Hf O Hf O O Hf Hf O O Hf O O Hf Hf Hf O O O O O Hf Hf Hf O O O O O O Hf O O O Hf Hf O O Hf Hf O O Sr O O Sr O O Sr Lu Sr O Sr O Lu Sr O O O", "tags": "10001101011011010100010001101011110100110100101110011000110110110010001012112222121121221212222111111221211221212112211222212111121221121112221211111111111111111", "positions_angstrom": [[3.032, 4.934, 13.246], [0.661, 9.747, 8.108], [6.392, 0.08, 5.843], [7.056, 6.276, 7.733], [9.829, 2.608, 11.419], [6.469, 4.816, 9.732], [3.548, 4.322, 8.355], [1.278, 2.956, 14.152], [1.014, 5.761, 5.485], [1.606, 9.324, 10.547], [9.356, 0.256, 11.434], [2.032, 4.522, 5.784], [4.998, 3.421, 11.274], [6.731, 9.505, 9.909], [0.21, 8.219, 5.99], [8.732, 2.028, 9.33], [8.786, 9.761, 6.833], [3.815, 5.256, 9.61], [6.623, 9.384, 8.258], [3.448, 2.837, 9.002], [7.683, 5.137, 8.664], [3.621, 6.462, 12.775], [4.848, 4.446, 7.386], [6.923, 8.059, 5.908], [3.56, 4.6, 5.132], [10.44, 5.701, 9.353], [2.398, 7.433, 12.206], [0.083, 6.417, 7.897], [1.476, 10.415, 9.345], [8.781, 2.547, 7.858], [8.031, 8.647, 10.528], [4.812, 6.086, 11.702], [1.248, 9.816, 16.808], [5.246, 10.642, 15.699], [0.452, 0.403, 5.73], [0.941, 8.886, 15.501], [10.4, 6.648, 6.287], [6.131, 1.59, 6.411], [0.503, 4.164, 9.531], [10.272, 8.396, 12.117], [1.228, 3.154, 5.335], [0.651, 2.869, 10.553], [7.602, 1.926, 6.97], [0.953, 1.858, 6.296], [0.748, 6.719, 10.314], [5.069, 4.354, 5.779], [8.852, 5.676, 9.69], [5.349, 9.126, 10.565], [7.517, 2.573, 11.736], [2.431, 1.623, 6.906], [10.278, 2.245, 7.35], [1.594, 4.107, 13.034], [8.434, 1.528, 10.847], [3.51, 1.493, 8.098], [5.62, 2.829, 5.459], [5.017, 1.381, 7.564], [8.843, 9.235, 11.808], [6.076, 2.892, 12.414], [8.871, 6.285, 5.8], [5.083, 4.927, 10.602], [1.058, 1.416, 9.836], [7.275, 6.494, 6.142], [6.367, 4.149, 13.367], [1.124, 7.92, 11.302], [2.263, 4.556, 7.396], [8.531, 4.134, 7.726], [7.06, 0.558, 10.383], [10.399, 9.663, 6.663], [6.222, 5.468, 5.387], [3.064, 0.186, 8.907], [1.251, 0.84, 16.117], [7.186, 9.444, 6.722], [3.746, 2.821, 15.338], [4.89, 10.482, 23.745], [4.954, 6.758, 20.173], [10.22, 8.324, 19.582], [10.127, 2.835, 21.743], [8.387, 8.041, 23.699], [8.393, 10.484, 23.748], [6.638, 4.083, 23.327], [6.649, 2.517, 19.567], [8.389, 1.424, 22.222], [10.425, 4.525, 19.106], [8.437, 1.563, 20.075], [4.888, 2.789, 23.694], [1.942, 2.754, 16.095], [4.893, 6.669, 22.221], [10.14, 0.305, 21.934], [3.11, 6.972, 18.138], [4.887, 5.232, 23.753], [8.212, 10.043, 16.016], [3.133, 2.829, 21.742], [1.393, 5.228, 23.757], [10.135, 8.083, 21.742], [6.642, 0.306, 21.93], [7.863, 3.711, 18.487], [1.487, 4.641, 16.627], [6.748, 1.318, 17.86], [3.272, 2.703, 19.601], [10.51, 7.106, 17.867], [0.444, 5.216, 13.109], [6.642, 9.334, 23.32], [6.636, 2.832, 21.739], [4.683, 5.65, 18.478], [8.388, 5.233, 23.757], [10.079, 2.695, 19.531], [4.769, 5.64, 16.532], [1.383, 2.786, 23.698], [10.137, 4.083, 23.332], [6.501, 8.204, 19.659], [6.641, 5.553, 21.937], [4.878, 1.577, 20.128], [8.39, 6.672, 22.227], [2.921, 4.611, 19.247], [8.871, 4.732, 15.779], [3.144, 9.331, 23.32], [1.394, 6.666, 22.225], [8.591, 10.661, 17.778], [3.163, 2.044, 17.686], [3.149, 8.078, 21.735], [8.382, 2.79, 23.7], [4.897, 8.039, 23.693], [10.141, 5.556, 21.945], [2.995, 8.519, 19.554], [4.89, 1.42, 22.22], [1.394, 5.697, 18.453], [1.33, 6.908, 20.112], [8.433, 6.994, 20.128], [1.378, 1.958, 19.955], [1.398, 8.037, 23.692], [5.172, 3.671, 18.77], [3.141, 5.551, 21.935], [10.141, 9.335, 23.325], [1.32, 9.434, 20.004], [8.463, 1.954, 14.738], [1.391, 10.478, 23.75], [8.167, 3.075, 16.466], [4.977, 1.759, 16.731], [2.614, 9.452, 17.579], [3.138, 0.303, 21.931], [1.389, 1.418, 22.224], [3.139, 4.082, 23.327], [4.865, 9.282, 19.331], [6.642, 8.081, 21.735], [10.294, 0.245, 14.255], [1.816, 3.296, 11.609], [9.626, 1.981, 17.587], [4.303, 0.469, 11.283], [6.281, 7.07, 18.041], [8.218, 9.303, 19.169], [8.854, 4.014, 13.303], [4.843, 4.595, 14.829], [4.45, 8.21, 16.316], [5.571, 1.506, 13.052], [10.854, 6.532, 15.294], [10.448, 9.798, 17.848], [6.991, 0.36, 14.448], [8.409, 5.939, 18.003], [4.27, 6.954, 14.129], [8.078, 9.439, 13.202], [6.21, 3.138, 15.97]]}, "run_times": ["melt and quench of 2 cells with the learned potential PET-MAD, 64 runs (161 atoms): 2,335 to 5,266 s each on 4 vCPUs (AMD EPYC, Intel Xeon).", "r²SCAN relaxation, 128 runs (161 atoms): 110 to 1,275 s each on 16 vCPUs (AMD EPYC, Intel Xeon).", "HSE06 single point, 4 runs (161 atoms): 382 to 676 s each on 16 vCPUs (AMD EPYC)."]}